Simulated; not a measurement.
{"formula": "SrAl2O4", "space_group": "P6_3", "property": "point defect", "of": {"defect": "interstitial Sr"}, "method": {"name": "r²SCAN supercell at one k-point, searched from several starting structures in PBEsol, relaxed in VASP, given its energies by single points in our DFT code, corrected for its size, and set against HSE06's band edges", "program": "VASP 6.6.1 for the supercells' structures, with our DFT code for their energies, our DFT code for the band edges and the permittivity, and pydefect 0.10.1 for the correction", "known_error": "This sort of defect wasn't checked systematically, but donors' levels deeper than 0.1 eV were 0.4 eV from measured ones on average, and anion vacancies' 0.6 eV; formation energies were 0.5 eV off for Schottky and Frenkel pairs, nearly all in halides, and a like calculation of neutral oxygen vacancies was 0.8 eV off. All those tests but the oxygen vacancies' had VASP's energies for the supercells, and not our DFT code's. The cells weren't relaxed again in our DFT code, which would usually change the energies only slightly."}, "notes": ["Charges from +2 to 0 were calculated, in a supercell of 126 atoms whose images lie 12.2 Å apart. There, at one mean-value k-point, away from Γ, VASP relaxed six defect structures with PBEsol, and then, with r²SCAN, the best at each charge that the defect held. A relaxation stops, often at its first step in the second functional, once it is predicted to gain under 4 meV more in the first or 8 meV in the second, and that gain is counted. One that runs out of steps may have up to 50 meV left. The size correction (after Kumagai and Oba) uses a static permittivity of 10.0 to 10.1 by axis.", "Only its likeliest places were calculated, so a lower one may have been missed. Only the nearest neighbours are listed, so longer bonds may be left out. HSE06 often makes so wide a gap too narrow, by a few tenths of an eV or, in the widest, by over 2 eV, so levels may lie further from one edge or both than is given, and one just inside the true gap may be missed. The edges' error also passes into the formation energies of charged states, and of those with a shallow or localised carrier.", "The remaining notes are on the crystal's structure and ground state.", "A real form can lie above another if it is made at high pressure or temperature. DFT can also misrank two forms, as r²SCAN puts rutile above anatase, and hcp Co above bcc.", "The gap in r²SCAN is typically 20 to 30% too narrow, by our tests."], "caution": "Some of these results are doubtful; see the notes after them.", "structure": {"cell": {"a": 8.905, "c": 8.401}, "sites": [["Sr", "2a", 0, 0, 0], ["Sr", "2b", "1/3", "2/3", 0.0163], ["Sr", "2b", "1/3", "2/3", 0.478], ["Al", "6c", 0.016, 0.3391, 0.3122], ["Al", "6c", 0.0201, 0.3364, 0.7045], ["O", "6c", 0.0935, 0.5514, 0.2397], ["O", "6c", 0.0948, 0.3677, 0.5079], ["O", "6c", 0.1113, 0.231, 0.2202], ["O", "6c", 0.2081, 0.418, 0.8214]], "relaxed_in": "r²SCAN", "starting_structure": "a calculated one from the Materials Project"}, "values": {"host_band_gap_eV": 5.83, "stable_charges": [2, 1], "further_charges_may_be_stable": true, "transition_levels": [{"charges": "+2/+1", "above_valence_band_eV": null, "below_conduction_band_eV": null}], "formation_energy_with_fermi_level_at_valence_band_top_eV": {"+2": -6.91, "+1": null}, "formation_energy_with_fermi_level_in_mid_gap_eV": -1.08, "growth_for_these_energies": {"favours_the_defect": "most", "chemical_potentials_from_elements_at_0_K_eV": {"Sr": -0.78}, "in_equilibrium_with": ["solid Sr₃Al₄O₉ (structure by analogy)", "solid Sr₂Al₆O₁₁ from the Materials Project", "solid SrAl₄ from the Materials Project"]}, "opposite_growth": {"chemical_potentials_from_elements_at_0_K_eV": {"Sr": -5.22}, "in_equilibrium_with": ["O₂ gas at 1000 K and 1 bar", "solid Sr₃Al₄O₉ (structure by analogy)", "solid Sr₂Al₆O₁₁ from the Materials Project"], "adds_to_formation_energy_eV": 4.44}}, "ground_state": {"method": "r²SCAN", "program": "our DFT code", "energy_above_hull_meV_per_atom": 7, "magnetic_order": "none"}, "notes_on_the_results": {"notes": ["Aligned by the mean electrostatic potential, HSE06's valence-band top lies 0.81 eV below r²SCAN's, and its conduction-band bottom 0.21 eV above r²SCAN's, whose gap is 4.80 eV with the supercell's settings. Unless it is said below, a deep level stays put while those edges move, so its depth changes by that edge's shift.", "The formation energies and levels are from single points in our DFT code with r²SCAN, at the same k-point, on the structures that VASP relaxed: the perfect cell's and the defect's at a charge of +2. The elements' energies are our DFT code's too, as the chemical potentials are. The structures, the spins, the orbitals that decide which states count, the trapped electron's binding and the band masses are VASP's. So are r²SCAN's own gap and band edges above.", "The level (+2/+1) isn't settled: at a charge of +1, the search for a trapped electron found only one that has at most a quarter of its orbital on any one atom, and whose depth this method can't give. Such a carrier can still be a small polaron that one atom shares with its neighbours. By r²SCAN or r²SCAN+rVV10, with the self-interaction taken out, most that we examined had over two thirds of their orbital on seven atoms. It isn't known whether the defect can turn negative.", "At a charge of +2, it has 6 O at 2.40 to 2.67 Å and 2 Al at 2.85 Å, and 2 O atoms have moved 0.5 to 0.7 Å off their sites.", "From its element at 0 K, whatever else that would form, it costs 0.78 eV less.", "These further numbers aren't settled. At a charge of +1 the search for a trapped electron found one that is bound by 0.50 eV, but only 20% of it lies on its leading atom. The distortion that traps the electron costs 2.27 eV, so that its light would peak at 3.07 eV.", "Whether a charge more negative than +1 is stable isn't known, since that turns on an energy that this method can't give.", "These numbers aren't settled, and are only for information. With the Fermi level at the valence-band top, the formation energy came out at −1.30 eV or less at a charge of +1 and 4.47 eV or less at 0. A bound isn't a run's energy, but that of the next charge with a weakly bound carrier added.", "O₂ is taken as no richer than at 1000 K and 1 bar, and all else is at 0 K. With the Fermi level less than 3.45 eV above the valence-band top its energy is below zero, so it would form until it had pushed the Fermi level back.", "The remaining notes are on the crystal's structure and ground state.", "The crystal lies 7 meV per atom above another structure of this formula, a measured one (COD 2002284) in space group P2_1."]}, "run_times": {"this_property": ["Our DFT code, r²SCAN single point (42 atoms, 3×3×3 k-mesh): 24 s on 4 vCPUs (AMD EPYC).", "Our DFT code, HSE06 single point (42 atoms, 3×3×3 k-mesh): 2.6 min on 16 vCPUs (AMD EPYC).", "Our DFT code, r²SCAN single point with band energies (42 atoms, 4×4×4 k-mesh, bands at 4 k-points): 15 s on 16 vCPUs (AMD EPYC).", "Our DFT code, r²SCAN DFPT Γ-point phonons, permittivity and Born charges with their ground state (42 atoms, 3×3×3 k-mesh, further k-points of its own for the field's response): 3.4 min on 16 vCPUs (AMD EPYC).", "pydefect, finite-size charge corrections, 10 runs: 2 to 4 s each on 4 vCPUs (AMD EPYC), summing to 32 s.", "Our DFT code, r²SCAN single point, 2 runs (1 k-point): 60 s (127 atoms, charged cell) and 73 s (126 atoms) on 4 vCPUs (Intel Xeon).", "Its runs, timed or not, include those on the perfect crystal, and any on an element, but not those behind its hull of competing phases."]}}